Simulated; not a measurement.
{"formula": "Li5Ce5Si4N12", "space_group": "P-4b2", "property": "band gap and magnetic moments under pressure", "method": {"name": "r²SCAN, from cells of slightly less and more volume with the shape and atoms relaxed, at 0 K", "program": "dft", "known_error": "In our tests of r²SCAN on nine mostly stiff crystals without moments, the gap's dE/d ln V was on average 1.0 eV from the measured one and its dE/dP 7 meV per GPa, though a soft crystal's error per GPa can be many times that, and those tests say nothing of a magnet's slopes."}, "notes": ["The remaining notes are on the crystal's structure and ground state.", "r²SCAN leaves the 4f electron of trivalent Ce at the Fermi level, which can make an insulator a metal. A partly filled 4f shell has several states in r²SCAN, and a calculation can end in one that is up to 0.1 eV per atom above the lowest.", "Beside the open 4f shell of trivalent Ce, Eu or Yb, the gap in r²SCAN usually opens at the 4f levels, and was 4 to 8 times too narrow in our tests on five oxides.", "r²SCAN can choose the wrong magnetic order, or give one to a crystal that really has none."], "caution": "Some of these results are doubtful; see the notes after them.", "values": {"gap_slope_with_pressure_meV_per_GPa": null, "gap_slope_with_log_volume_eV": null, "least_direct_gap_slope_with_log_volume_eV": null, "log_moment_slope_with_log_volume": null, "hydrostatic_bulk_modulus_GPa": null}, "structure": {"cell": {"a": 10.942, "c": 5.546}, "sites": [["Li", "2c", 0, 0.5, 0], ["Li", "8i", 0.114, 0.2929, 0.1455], ["Ce", "2d", 0, 0.5, 0.5], ["Ce", "8i", 0.1183, 0.8796, 0.2686], ["Si", "8i", 0.1104, 0.7323, 0.7625], ["N", "4g", 0.2133, 0.7133, 0], ["N", "4h", 0.1718, 0.6718, 0.5], ["N", "8i", 0.0316, 0.333, 0.8013], ["N", "8i", 0.1054, 0.8926, 0.7339]], "relaxed_in": "r²SCAN", "starting_structure": "a calculated one from the Materials Project"}, "ground_state": {"method": "r²SCAN", "program": "dft", "energy_above_hull_meV_per_atom": 11, "band_gap_eV": 0.39, "magnetic_order": "ferromagnetic", "kind_of_order_is_decided_in_this_method": false}, "notes_on_the_results": {"notes": ["Under pressure the energy jumps in a strained cell, as it does where the electrons end in another state, so the numbers that follow may be far off, and don't count as results. With 1% less and more volume (steps of 0.01 in ln V), and the shape and atoms relaxed, in the same magnetic order, the pressure changes by +1.40 and −1.19 GPa, which is a bulk modulus of 129 GPa. Each 1% of volume changes a by 0.32% and c by 0.36%. The r²SCAN gap changes by −35 meV when squeezed and by +71 meV when stretched. Those make no single slope. The squeezed side alone gives a dE/d ln V of 3.55 eV and the stretched side 7.13, and neither counts as a result. The least direct gap changes by −36 meV when squeezed and by +65 meV when stretched. Those make no single slope. The squeezed side alone gives a dE/d ln V of 3.58 eV and the stretched side 6.51, and neither counts as a result. The integral of the spin density's size, which is 0.21 μB per atom, changes by −0.15% when squeezed and by +0.18% when stretched, so d ln m/d ln V is 0.16. The net moment doesn't change.", "Its elastic constants didn't settle whether the structure is mechanically stable, and these results are for it with its symmetry kept.", "The remaining notes are on the crystal's structure and ground state.", "The magnetic order is undecided, since the lowest states are too close to rank with confidence."]}, "run_times": {"this_property": ["r²SCAN relaxation in a fixed cell, with its SCF unconverged, 5 runs (52 atoms, 72 k-points, spin-polarised): 7.3 to 12 min each on 16 vCPUs, summing to 47 min.", "r²SCAN relaxation in a fixed cell, 5 runs (52 atoms, 72 k-points, spin-polarised): from 23 min (3 steps) to 56 min (8 steps) on 32 vCPUs, summing to 3.2 h.", "r²SCAN single point with band energies, 6 runs (52 atoms, 72 k-points, bands at 13 k-points, spin-polarised): 18 to 33 min each on 16 vCPUs (AMD EPYC), summing to 2.2 h.", "Together these used 149 vCPU-hours."]}}